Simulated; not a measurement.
{"formula": "Na3Ag3HgCl8", "space_group": "R-3m", "property": "relaxed structure and formation energy", "method": {"name": "r²SCAN", "program": "dft", "known_error": "On oxides and halides in our tests, it missed measured formation enthalpies by 0.07 eV per atom and volumes by 1% on average. Its competing phases and elements may have used any of our builds. Put on one zero, their energies agreed within 0.13 meV per atom in nine of ten, but about one magnetic run in fifty ended in another state."}, "notes": ["A learned potential took the relaxation's first steps, and DFT finished it. No distortion of lower symmetry was looked for, except any that an order of spins or orbitals brings, so the crystal may be unstable against one.", "The values with spin–orbit coupling rest on a further run, with no atom moved. All the others leave it out.", "The hull is built from a list of measured and predicted phases of these elements, in the same method. Most of those were relaxed by a learned potential and then loosely by DFT, which in a few left the potential's cell as it was.", "In our tests the cohesive energies of 22 transition metals missed by 0.4 eV per atom on average, and a compound carries its elements' errors in proportion.", "A label such as Cl1 counts that element's sites, in the structure's order.", "The formation energy is relative to bcc Na, fcc Ag, solid Hg and Cl₂ molecules.", "Our list of phases has no other structure of this formula, so none was compared.", "r²SCAN puts Cu's and Ag's filled d levels too high, so such a compound's gap is typically 1 to 2 eV too narrow, and can close."], "structure": {"cell": {"a": 7.943, "c": 19.138}, "sites": [["Na", "9d", 0.5, 0, 0.5], ["Ag", "9e", 0.5, 0, 0], ["Hg", "3b", 0, 0, 0.5], ["Cl", "6c", 0, 0, 0.2498], ["Cl", "18h", 0.1595, 0.8405, 0.5816]], "relaxed_in": "r²SCAN", "before_relaxation": {"source": "a calculated one from the Alexandria database", "space_group": "C2/m", "cell": {"a": 13.591, "b": 8.109, "c": 8.044, "beta": 124.99}, "sites": [["Na", "2a", 0, 0, 0], ["Na", "4f", 0.25, 0.25, 0.5], ["Ag", "2d", 0, 0.5, 0.5], ["Ag", "4e", 0.25, 0.25, 0], ["Hg", "2b", 0, 0.5, 0], ["Cl", "4i", 0.254, 0, 0.2597], ["Cl", "4i", 0.2598, 0, 0.7616], ["Cl", "8j", 0.0065, 0.2598, 0.7662]]}}, "values": {"formation_energy_eV_per_atom": -1.244, "energy_above_hull_meV_per_atom": 11, "cohesive_energy_eV_per_atom": 2.76, "band_gap_eV": 2.35, "gap_is_direct": true, "least_direct_gap_eV": 2.35, "density_g_per_cm3": 4.18, "volume_Å3_per_atom": 23.23, "magnetic_order": "none", "formation_energy_with_spin_orbit_eV_per_atom": -1.24, "band_gap_with_spin_orbit_eV": 2.31, "least_direct_gap_with_spin_orbit_eV": 2.31, "dimensions_of_bonding": 3, "is_polar": false, "nearest_neighbours_Å": {"Hg–Cl": 2.69, "Ag–Cl": 2.77, "Na–Cl": 2.79}, "neighbours": {"Na": "6 Cl (2 at 2.79 and 4 at 2.82 Å) [NaCl₆ octahedron, angles 85 to 95°]", "Ag": "6 Cl (4 at 2.77 and 2 at 2.80 Å) [AgCl₆ octahedron, angles 87 to 93°]", "Hg": "6 Cl at 2.69 Å [HgCl₆ octahedron]", "Cl1": "3 Na at 2.79 Å and 3 Ag at 2.80 Å", "Cl2": "1 Hg at 2.69 Å, 2 Ag at 2.77 Å and 2 Na at 2.82 Å"}, "shortest_distances_of_other_pairs_Å": {"Na–Ag": 3.93, "Ag–Hg": 3.93, "Na–Na": 3.97, "Na–Hg": 3.97, "Ag–Ag": 3.97}, "lowest_mixture_of_other_formulas": [{"formula": "AgCl", "space_group": "Fm-3m", "share_of_atoms": 0.4, "formation_energy_eV_per_atom": -0.642, "structure_is_from": "the Materials Project"}, {"formula": "NaCl", "space_group": "Fm-3m", "share_of_atoms": 0.4, "formation_energy_eV_per_atom": -2.098, "structure_is_from": "the Materials Project"}, {"formula": "HgCl2", "space_group": "Pnma", "share_of_atoms": 0.2, "formation_energy_eV_per_atom": -0.796, "structure_is_from": "the Materials Project"}], "energy_above_that_mixture_meV_per_atom": 11}, "notes_on_the_results": {"notes": ["The crystal's relaxation began in space group C2/m with 15 atoms in the primitive cell, and ended within 0.03 Å of the higher symmetry of space group R-3m.", "Through its 6 Cl, Na shares edges with 4 Na, 4 Ag and 2 Hg, and corners with 6 Ag. Through its 6 Cl, Ag shares edges with 4 Na, 4 Ag and 2 Hg, and corners with 6 Na. Through its 6 Cl, Hg shares edges with 6 Na and 6 Ag.", "No moments survive from a start with parallel spins.", "The band gap is direct, at Γ."]}, "run_times": {"relaxation_and_ground_state": ["The learned potential PET-MAD, first guess at the structure, which DFT may not use (15 atoms): 19 s on 4 vCPUs (Intel Xeon).", "r²SCAN single point, 3 runs (15 atoms): from 7 s (16 k-points) to 30 s (5×5×5 k-mesh) on 4 vCPUs (Intel Xeon), summing to 61 s.", "r²SCAN relaxation, 2 runs (15 atoms, 3×3×3 k-mesh, 5 steps): 11 to 14 s each on 16 vCPUs (Intel Xeon).", "r²SCAN single point with band energies, 4 runs (15 atoms, 3×3×3 k-mesh): from 12 s (bands at 4 k-points) to 30 s (bands at 39 k-points) on 4 vCPUs (Intel Xeon), summing to 74 s.", "r²SCAN+SOC single point with band energies (15 atoms, 16 k-points, bands at 8 k-points): 10 s on 16 vCPUs (Intel Xeon).", "Together these used 20 vCPU-minutes."]}}